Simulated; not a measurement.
{"formula": "Zr3Pd3Zn2Al", "space_group": "Amm2", "property": "relaxed structure and formation energy", "method": {"name": "r²SCAN", "program": "dft", "known_error": "On alloys and other crystals with few anions or none in our tests, it missed measured formation enthalpies by 0.05 eV per atom and volumes by 1.5% on average. Its competing phases and elements may have used any of our builds. Put on one zero, their energies agreed within 0.13 meV per atom in nine of ten, but about one magnetic run in fifty ended in another state."}, "notes": ["A learned potential took the relaxation's first steps, and DFT finished it. No distortion of lower symmetry was looked for, except any that an order of spins or orbitals brings, so the crystal may be unstable against one.", "The hull is built from a list of measured and predicted phases of these elements, in the same method. Most of those were relaxed by a learned potential and then loosely by DFT, which in a few left the potential's cell as it was.", "In our tests the cohesive energies of 22 transition metals missed by 0.4 eV per atom on average, and a compound carries its elements' errors in proportion.", "The states at the Fermi level are averaged over about 0.1 eV.", "A label such as Zr1 counts that element's sites, in the structure's order.", "Our list of phases has no other structure of this formula, so none was compared."], "values": {"formation_energy_eV_per_atom": -0.667, "energy_above_hull_meV_per_atom": 0, "cohesive_energy_eV_per_atom": 4.66, "band_gap_eV": 0.0, "states_at_fermi_level_per_eV_per_atom": 0.63, "unenhanced_sommerfeld_coefficient_mJ_per_K2_per_mol_of_atoms": 1.48, "density_g_per_cm3": 7.97, "volume_Å3_per_atom": 17.38, "magnetic_order": "none", "dimensions_of_bonding": 3, "is_polar": true, "nearest_neighbours_Å": {"Pd–Al": 2.52, "Pd–Zn": 2.61, "Zr–Pd": 2.8}, "neighbours": {"Zr1": "5 Pd (4 at 2.80 and 1 at 2.83 Å), 2 Al at 3.04 Å, 4 Zn at 3.08 Å and 2 Zr at 3.50 Å", "Zr2": "5 Pd (2 at 2.80, 2 at 2.82 and 1 at 2.91 Å), 4 Zn (2 at 2.94 and 2 at 3.05 Å), 2 Al at 3.12 Å and 2 Zr at 3.50 Å", "Pd1": "2 Al at 2.52 Å, 4 Zn at 2.61 Å and 3 Zr (1 at 2.83 and 2 at 2.91 Å)", "Pd2": "1 Al at 2.67 Å, 2 Zn at 2.68 and 2.69 Å and 6 Zr (4 at 2.80 and 2 at 2.82 Å)", "Zn": "4 Pd (2 at 2.61, 1 at 2.68 and 1 at 2.69 Å) and 6 Zr (2 at 2.94, 2 at 3.05 and 2 at 3.08 Å)", "Al": "4 Pd (2 at 2.52 and 2 at 2.67 Å) and 6 Zr (2 at 3.04 and 4 at 3.12 Å)"}, "shortest_distances_of_other_pairs_Å": {"Zn–Al": 3.23, "Zn–Zn": 3.39, "Pd–Pd": 3.5, "Al–Al": 3.5}, "lowest_mixture_of_other_formulas": [{"formula": "ZrPdZn", "space_group": "P-62m", "share_of_atoms": 0.667, "formation_energy_eV_per_atom": -0.6, "structure_is_from": "our own calculations"}, {"formula": "ZrPdAl", "space_group": "P-62c", "share_of_atoms": 0.333, "formation_energy_eV_per_atom": -0.801, "structure_is_by_analogy": true}], "energy_above_that_mixture_meV_per_atom": 0}, "structure": {"cell": {"a": 3.502, "b": 12.541, "c": 7.125}, "sites": [["Zr", "2a", 0, 0, 0], ["Zr", "4d", 0, 0.2035, 0.4067], ["Pd", "2a", 0, 0, 0.6033], ["Pd", "4e", 0.5, 0.1632, 0.109], ["Zn", "4e", 0.5, 0.1351, 0.7356], ["Al", "2b", 0.5, 0, 0.3496]], "relaxed_in": "r²SCAN", "before_relaxation": {"source": "a calculated one from the Open Quantum Materials Database", "space_group": "Amm2", "cell": {"a": 3.528, "b": 12.597, "c": 7.182}, "sites": [["Zr", "2a", 0, 0, 0], ["Zr", "4d", 0, 0.2035, 0.4075], ["Pd", "2a", 0, 0, 0.6005], ["Pd", "4e", 0.5, 0.1635, 0.11], ["Zn", "4e", 0.5, 0.1346, 0.7373], ["Al", "2b", 0.5, 0, 0.3477]]}}, "notes_on_the_results": {"notes": ["The formation energy is relative to ω-Zr (lower in r²SCAN than its usual form), fcc Pd (ferromagnetic in r²SCAN, unlike the real metal; the moments lower that metal by about 10 meV per Pd atom), hcp Zn and fcc Al.", "The relaxed crystal is itself among the listed phases, one from OQMD.", "No lower state came from starting with parallel or opposed spins."]}, "run_times": {"relaxation_and_ground_state": ["The learned potential PET-MAD, first guess at the structure, which DFT may not use (9 atoms): 10 s on 4 vCPUs (AMD EPYC).", "r²SCAN single point, 10 runs (9 atoms): from 9 s (250 k-points, light settings) to 33 s (576 k-points) on 4 vCPUs (AMD EPYC), summing to 3.2 min.", "r²SCAN single point, 5 runs (spin-polarised, light settings): from 10 s (9 atoms, 210 k-points) to 21 s (18 atoms, 5×5×5 k-mesh) on 16 vCPUs (AMD EPYC), summing to 87 s.", "r²SCAN relaxation, 2 runs (9 atoms): 13 s (275 k-points, 6 steps) and 28 s (576 k-points, 5 steps) on 16 vCPUs (AMD EPYC).", "r²SCAN single point with band energies (9 atoms, 288 k-points, bands at 228 k-points): 14 s on 16 vCPUs (AMD EPYC).", "Together these used 52 vCPU-minutes."]}}